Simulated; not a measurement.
{"formula": "Cs2Y2Te3Se", "space_group": "P3m1", "property": "electric field gradients and quadrupole couplings", "method": {"name": "r²SCAN+rVV10", "program": "dft", "known_error": "In our tests on 74 crystals, 83 quadrupole couplings of various elements lay typically 10% from the measured ones, and within 25% four times in five, though small ones can be far off."}, "notes": ["The gradients are for atoms at rest. Vzz is the tensor's principal value of largest size. A coupling is the size of eQVzz/h, for the isotope's tabulated quadrupole moment Q (Stone, IAEA, INDC(NDS)-0833, 2021). A site's number counts its element's sites in the structure's order.", "Spin–orbit coupling is left out, which can move the gradients at and beside Te. In our tests it moved some heavy elements' by next to nothing, and Bi's in Bi₂Se₃ by over half.", "The remaining notes are on the crystal's structure and ground state.", "The gap in r²SCAN+rVV10 is typically 20 to 30% too narrow, by our tests.", "With spin–orbit coupling a gap in r²SCAN+rVV10 is usually too narrow, so it needn't be nearer the real one than the gap without."], "structure": {"cell": {"a": 4.421, "c": 17.453}, "sites": [["Cs", "1a", 0, 0, 0], ["Cs", "1b", "1/3", "2/3", 0.487], ["Y", "1c", "2/3", "1/3", 0.2298], ["Y", "1c", "2/3", "1/3", 0.7436], ["Te", "1a", 0, 0, 0.33], ["Te", "1a", 0, 0, 0.6444], ["Te", "1b", "1/3", "2/3", 0.8429], ["Se", "1b", "1/3", "2/3", 0.1466]], "relaxed_in": "r²SCAN+rVV10", "starting_structure": "a calculated one from the Open Quantum Materials Database"}, "values": {"sites": {"Cs1": {"Vzz_1e21_V_per_m2": -11.9, "asymmetry": 0.0, "Vzz_axis": "along c", "isotope": "133Cs", "quadrupole_coupling_size_MHz": 0.989, "highest_NQR_line_MHz": 0.212}, "Cs2": {"Vzz_1e21_V_per_m2": -12.2, "asymmetry": 0.0, "Vzz_axis": "along c", "isotope": "133Cs", "quadrupole_coupling_size_MHz": 1.01, "highest_NQR_line_MHz": 0.216}, "Y1": {"Vzz_1e21_V_per_m2": 1.69, "asymmetry": 0.0}, "Y2": {"Vzz_1e21_V_per_m2": -0.25, "asymmetry": 0.0}, "Te1": {"Vzz_1e21_V_per_m2": -0.23, "asymmetry": 0.0}, "Te2": {"Vzz_1e21_V_per_m2": 0.8, "asymmetry": 0.0}, "Te3": {"Vzz_1e21_V_per_m2": 0.78, "asymmetry": 0.0}, "Se": {"Vzz_1e21_V_per_m2": -2.6, "asymmetry": 0.0}}}, "ground_state": {"method": "r²SCAN+rVV10", "program": "dft", "energy_above_hull_meV_per_atom": 11, "magnetic_order": "none"}, "run_times": {"this_property": ["r²SCAN+rVV10 single point with electric field gradients (8 atoms, 225 k-points): 43 s on 4 vCPUs (Intel Xeon)."]}}